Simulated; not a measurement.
{"formula": "CaB2S3O13", "space_group": "P2_1/m", "property": "band gap under pressure", "method": {"name": "r²SCAN, from cells of slightly less and more volume with the shape and atoms relaxed, at 0 K", "program": "dft", "known_error": "In our tests of r²SCAN on nine mostly stiff crystals without moments, the gap's dE/d ln V was on average 1.0 eV from the measured one and its dE/dP 7 meV per GPa, though a soft crystal's error per GPa can be many times that."}, "notes": ["The remaining notes are on the crystal's structure and ground state.", "The gap in r²SCAN is typically 20 to 30% too narrow, by our tests."], "structure": {"cell": {"a": 4.422, "b": 11.811, "c": 8.576, "beta": 106.45}, "sites": [["Ca", "2e", 0.2092, 0.25, 0.0853], ["B", "4f", 0.1314, 0.1449, 0.6682], ["S", "2e", 0.7895, 0.25, 0.399], ["S", "4f", 0.2931, 0.556, 0.1908], ["O", "2e", 0.1374, 0.25, 0.7479], ["O", "2e", 0.46, 0.25, 0.3888], ["O", "2e", 0.8328, 0.25, 0.2377], ["O", "4f", -0.0042, 0.0526, 0.7457], ["O", "4f", 0.0461, 0.6475, 0.5075], ["O", "4f", 0.2428, 0.6335, 0.0559], ["O", "4f", 0.3585, 0.0587, 0.1558], ["O", "4f", 0.4485, 0.1011, 0.6648]], "relaxed_in": "r²SCAN", "starting_structure": "a guess, made by putting other elements into another crystal's structure, and relaxing or resizing it with learned potentials"}, "values": {"gap_slope_with_pressure_meV_per_GPa": 106, "gap_slope_with_log_volume_eV": -4.14, "least_direct_gap_slope_with_log_volume_eV": -4.57, "hydrostatic_bulk_modulus_GPa": 39.1}, "ground_state": {"method": "r²SCAN", "program": "dft", "energy_above_hull_meV_per_atom": 0, "band_gap_eV": 7.3, "magnetic_order": "none"}, "notes_on_the_results": {"notes": ["With 2% less and more volume (steps of 0.02 in ln V), and the shape and atoms relaxed, the pressure changes by +0.84 and −0.72 GPa, which is a bulk modulus of 39.1 GPa. Each 1% of volume changes a by 0.30%, b by 0.24% and c by 0.60%, and the angles too.", "The r²SCAN gap changes by +80 meV when squeezed and by −86 meV when stretched, so dE/d ln V is −4.14 eV and dE/dP is 105.9 meV per GPa.", "The least direct gap changes by +90 meV when squeezed and by −93 meV when stretched, so its dE/d ln V is −4.57 eV and its dE/dP is 117.1 meV per GPa."]}, "run_times": {"this_property": ["r²SCAN relaxation in a fixed cell, 9 runs (38 atoms, 108 k-points): from 28 s (4 steps) to 69 s (8 steps) on 16 vCPUs (AMD EPYC), summing to 7.6 min.", "r²SCAN single point with band energies, 3 runs (38 atoms, bands at 37 k-points): from 15 s to 20 s (both of those: 20 k-points) on 16 vCPUs (AMD EPYC), summing to 54 s.", "Together these used 2.3 vCPU-hours."]}}